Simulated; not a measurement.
{"formula": "Mg3Sb", "space_group": "Pm-3m", "property": "relaxed structure and formation energy", "method": {"name": "r²SCAN", "program": "dft", "known_error": "On compounds other than oxides and halides in our tests, it missed measured formation enthalpies by 0.06 eV per atom and volumes by 1.6% on average. Its competing phases and elements may have used any of our builds. Put on one zero, their energies agreed within 0.13 meV per atom in nine of ten, but about one magnetic run in fifty ended in another state."}, "notes": ["A learned potential took the relaxation's first steps, and DFT finished it. No distortion of lower symmetry was looked for, except any that an order of spins or orbitals brings, so the crystal may be unstable against one.", "The values with spin–orbit coupling rest on a further run, with no atom moved. All the others leave it out.", "The hull is built from a list of measured and predicted phases of these elements, in the same method. Most of those were relaxed by a learned potential and then loosely by DFT, which in a few left the potential's cell as it was.", "The states at the Fermi level are averaged over about 0.1 eV.", "The formation energy is relative to hcp Mg and rhombohedral Sb.", "The relaxed crystal is itself among the listed phases, one from the Materials Project."], "values": {"formation_energy_eV_per_atom": -0.189, "energy_above_hull_meV_per_atom": 135, "cohesive_energy_eV_per_atom": 2.11, "band_gap_eV": 0.0, "states_at_fermi_level_per_eV_per_atom": 0.37, "unenhanced_sommerfeld_coefficient_mJ_per_K2_per_mol_of_atoms": 0.88, "density_g_per_cm3": 3.61, "volume_Å3_per_atom": 22.36, "magnetic_order": "none", "formation_energy_with_spin_orbit_eV_per_atom": -0.187, "band_gap_with_spin_orbit_eV": 0.0, "states_at_fermi_level_with_spin_orbit_per_eV_per_atom": 0.37, "dimensions_of_bonding": 3, "is_polar": false, "nearest_neighbours_Å": {"Mg–Mg": 3.16, "Mg–Sb": 3.16}, "neighbours": {"Mg": "8 Mg at 3.16 Å and 4 Sb at 3.16 Å [cuboctahedron]", "Sb": "12 Mg at 3.16 Å [cuboctahedron]"}, "lowest_mixture_of_other_formulas": [{"formula": "Mg3Sb2", "space_group": "Ia-3", "share_of_atoms": 0.625, "formation_energy_eV_per_atom": -0.517, "structure_is_from": "the Materials Project"}, {"formula": "Mg", "share_of_atoms": 0.375}], "energy_above_that_mixture_meV_per_atom": 135}, "structure": {"cell": {"a": 4.472}, "sites": [["Mg", "3c", 0, 0.5, 0.5], ["Sb", "1a", 0, 0, 0]], "relaxed_in": "r²SCAN", "before_relaxation": {"source": "a calculated one from the Alexandria database", "space_group": "Pm-3m", "cell": {"a": 4.512}, "sites": [["Mg", "3c", 0, 0.5, 0.5], ["Sb", "1a", 0, 0, 0]]}}, "notes_on_the_results": {"notes": ["The Mg₃Sb₂ in the mixture lies 21 meV per atom below its usual form, which is in space group P-3m1 (COD 1539534).", "Learned potentials relaxed some other structures of this formula and put them higher, and DFT didn't calculate them, so one may still be lower. The nearest are in space groups I4/mmm and P6_3/mmc, and are estimated to lie about 30 and 50 meV per atom higher.", "No moments survive from a start with parallel spins."]}, "run_times": {"relaxation_and_ground_state": ["The learned potential PET-MAD, first guess at the structure, which DFT may not use (4 atoms): 10 s on 4 vCPUs (AMD EPYC).", "r²SCAN single point, 3 runs (4 atoms): from 5 s (500 k-points, spin-polarised, light settings) to 8 s (5×5×5 k-mesh, spin-polarised) on 4 vCPUs (Intel Xeon), summing to 19 s.", "r²SCAN relaxation, 2 runs (4 atoms, 4 steps): 7 s (500 k-points) and 17 s (2,916 k-points) on 4 vCPUs (Intel Xeon).", "r²SCAN single point with band energies (4 atoms, 500 k-points, bands at 118 k-points): 9 s on 4 vCPUs (Intel Xeon).", "r²SCAN single point with density of states (4 atoms, 1,458 k-points): 11 s on 4 vCPUs (Intel Xeon).", "r²SCAN+SOC single point with density of states (4 atoms, 1,458 k-points): 8 s on 16 vCPUs (Intel Xeon).", "Together these used 7.0 vCPU-minutes."]}}